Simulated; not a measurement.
{"formula": "Mg2NbVO6", "space_group": "R3", "property": "surface energy and band edges", "of": {"face": "(0 1 -1 5)", "terminations": ["O, with Mg at 0.40 Å beneath it as cut", "O, with VO at 0.39 Å beneath it as cut"]}, "method": {"name": "r²SCAN+U (U = 1 eV on V) on a slab", "program": "dft"}, "notes": ["The cut breaks 11.1 Mg–O (2.06 to 2.21 Å), 6.7 V–O (1.97 to 2.11 Å) and 4.5 Nb–O (2.07 Å) bonds per nm², for the two new faces together.", "The slab's two sides differ, so its energy and stress are their means, and any pair of numbers is in the order of the terminations.", "In the slab's middle, the orbitals that have a U started from the crystal's own filling. Near its faces they went on from a thinner slab's, which had started from that too. The free atoms were slightly shaken. The outer ions' other fillings weren't searched, and one may lie lower.", "The slab is bare and stoichiometric. A learned potential (PET-OMat) chose its cut and starting positions, from which r²SCAN+U relaxed it, with its middle held.", "The remaining notes are on the crystal's structure and ground state.", "In our tests on oxides, the gap in r²SCAN with a U missed measured ones by 0.5 eV on average, and was about as often too wide as too narrow.", "r²SCAN+U can choose the wrong magnetic order, or give one to a crystal that really has none."], "caution": "Some of these results are doubtful; see the notes after them.", "values": {"mean_surface_energy_J_per_m2": null, "ionisation_energy_eV": null, "electron_affinity_eV": null}, "structure": {"cell": {"a": 5.138, "c": 13.877}, "sites": [["Mg", "3a", 0, 0, 0], ["Mg", "3a", 0, 0, 0.4945], ["Nb", "3a", 0, 0, 0.2069], ["V", "3a", 0, 0, 0.7071], ["O", "9b", 0.0396, 0.3485, 0.2728], ["O", "9b", 0.042, 0.6856, 0.7743]], "relaxed_in": "r²SCAN+U (U = 1 eV on V)", "starting_structure": "a calculated one from the Alexandria database", "slab": {"atoms": 160, "thickness_A": 18.8, "surface_cell": {"a": 9.11, "b": 10.28, "gamma": 73.6}}}, "ground_state": {"method": "r²SCAN+U", "program": "dft", "energy_above_hull_meV_per_atom": 39, "magnetic_order": "antiferromagnetic"}, "notes_on_the_results": {"notes": ["The slab, or the cell that it's set against, may not have kept the crystal's state of spins and orbitals. So its figures are unreliable, and none is given as a value."], "on_the_method": {"known_error": "None applies, since it gives no value."}}, "run_times": {"this_property": ["The learned potential PET-OMat, first guess at the structure, which DFT may not use (20 atoms): 11 s on 4 vCPUs (AMD EPYC).", "The learned potential PET-OMat, screening and relaxations of candidate slabs, 7 runs: from 11 s (at most 96 atoms) to 6.2 min (at most 200 atoms, 6 faces) on 16 vCPUs, summing to 23 min.", "r²SCAN+U single point, 28 runs (spin-polarised): from 13 s (20 atoms, 72 k-points) to 41 min (100 atoms, 60 k-points, cell with vacuum) on 16 vCPUs, summing to 3.6 h.", "r²SCAN+U single point, 2 runs (160 atoms, 36 k-points, spin-polarised, cell with vacuum): 49 min each on 32 vCPUs (Intel Xeon).", "r²SCAN+U single point, out of memory (100 atoms, 77 k-points, spin-polarised, cell with vacuum): 32 s on 32 vCPUs (AMD EPYC).", "r²SCAN+U relaxation in a fixed cell, 7 runs (spin-polarised): from 55 s (20 atoms, 66 k-points, 5 steps) to 33 min (160 atoms, 9 k-points, cell with vacuum, 11 steps) on 16 vCPUs, summing to 63 min.", "r²SCAN+U single point with band energies (160 atoms, 12 k-points, bands at 14 k-points, spin-polarised, cell with vacuum): 15 min on 16 vCPUs (Intel Xeon).", "r²SCAN+U single point with band energies (20 atoms, 32 k-points, bands at 1 k-point, spin-polarised): 43 s on 4 vCPUs (Intel Xeon).", "HSE06 single point with band energies (20 atoms, 32 k-points, bands at 5 k-points, spin-polarised): 1.7 min on 16 vCPUs (AMD EPYC).", "Together these used 137 vCPU-hours.", "These runs were for 7 cuts of its faces together."]}}